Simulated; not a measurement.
{"formula": "Au5Ga", "space_group": "Cmmm", "property": "orbital make-up of the electronic states", "method": {"name": "r²SCAN, with Löwdin's projections of the states", "program": "our DFT code", "known_error": "In our tests on 61 crystals, our DFT code and VASP agreed within 0.05 eV on a centre and 1 point on a share nine times in ten, but another choice of orbitals often changes a share by 10 to 60% of itself, and typically moves a centre by 0.1 eV, or by 0.3 for an early metal's d and 0.7 for a metal's p."}, "notes": ["Our DFT code projects the states on free atoms' orbitals, made orthogonal by Löwdin's method, and our own script averages over energy, so counts and shares are approximate.", "A shell's centre is the mean energy of the middle 80% of its filled states, over all its element's atoms, and its marks are the means around their 10% and 90% points. Its count includes its share of the bonds, so a formally empty shell has one too.", "Energies are from the Fermi level, and states are counted down to −12 eV, or −17 for Ga 4s and Ga 4p. A shell may have gaps between its marks, so its centre is a mean and needn't be a level. Weight in a distant band can pull a mark far out, and the centre too.", "Densities of states are of both spins, and are converged to about 5%, except beside narrow peaks and in dips. Those at the Fermi level are averaged over about 0.1 eV, so beside a steep edge they take in its tail.", "The rest of the states lies in shells that aren't named, such as most elements' outer s, or in no orbital, as between the atoms. Most metals' empty p shells aren't projected on, so their neighbours' counts and shares take in part of that weight.", "These states are calculated without spin–orbit coupling, which would split Au 5d."], "structure": {"cell": {"a": 3.981, "b": 12.571, "c": 4.139}, "sites": [["Au", "2a", 0, 0, 0], ["Au", "4i", 0, 0.3319, 0], ["Au", "4j", 0, 0.1586, 0.5], ["Ga", "2c", 0.5, 0, 0.5]], "relaxed_in": "r²SCAN", "starting_structure": "a calculated one from the Alexandria database"}, "values": {"filled_shells": {"Au 5d": {"electrons_per_atom": 9.7, "centre_eV": -4.62, "lower_mark_eV": -6.6, "upper_mark_eV": -2.7}, "Ga 4s": {"electrons_per_atom": 1.5, "centre_eV": -6.48, "lower_mark_eV": -9.7, "upper_mark_eV": -1.1}, "Ga 4p": {"electrons_per_atom": 2.4, "centre_eV": -4.52, "lower_mark_eV": -7.8, "upper_mark_eV": -0.5}}, "states_at_the_fermi_level_per_eV_per_atom": 0.28, "mean_states_per_eV_per_atom_in_ranges_from_the_fermi_level": {"−1.5 to 0 eV": 0.29, "−0.3 to 0 eV": 0.31, "0 to 0.3 eV": 0.28, "0 to 1.5 eV": 0.3}, "shares_at_the_fermi_level_percent": {"Au 5d": 28, "Ga 4p": 25, "Ga 4s": 8, "the rest": 39}, "states_at_the_fermi_level_per_eV_per_atom_of_its_element": {"Au 5d": 0.094, "Ga 4s": 0.13, "Ga 4p": 0.42}}, "ground_state": {"method": "r²SCAN", "program": "our DFT code", "energy_above_hull_meV_per_atom": 49, "magnetic_order": "none"}, "notes_on_the_results": {"notes": ["Within 1.5 eV of the Fermi level the density of states, per eV and atom and averaged over about 0.1 eV, is highest (0.33) at −0.60 eV. Within 1.5 eV of the Fermi level it is lowest (0.24) at −1.00 eV.", "The remaining notes are on the crystal's structure and ground state.", "Another structure of this formula, one from Alexandria in space group P2_1/m, lies 6 meV per atom below the crystal."]}, "run_times": {"this_property": ["Our DFT code, r²SCAN single point with density of states (6 atoms, 9×9×9 k-mesh, 4,624-point k-mesh for the density of states): 33 s on 16 vCPUs (Intel Xeon)."]}}